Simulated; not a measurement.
{"material": "amorphous Ga₁₂Te₈₈", "nominal_atomic_percent": {"Ga": 12.0, "Te": 88.0}, "how_its_cells_were_made": "A learned potential (a NEP) cooled 6 melts of about 100 atoms (starting temperature 1200 K) at 0.7 K/ps, under 0.3 GPa, and another, PET-MAD, annealed them. VASP, in r²SCAN+rVV10 without spin, then relaxed each glass's atoms and volume at 0 K. The melts were cooled under a load, which was chosen to bring six trial glasses near their measured densities. So fast a quench leaves more disorder than a real glass has, and the composition may really crystallise or unmix.", "cell": "Number 1 of 6. One cell's values scatter about the glass's.", "atoms_in_the_cell": {"Ga": 12, "Te": 88}, "structure": {"method": "A learned potential's quench, last relaxed in r²SCAN+rVV10 by our DFT code.", "cubic_cell_side_angstrom": 15.278, "positions_angstrom": {"Ga": [[7.0, 5.6, 6.09], [11.57, 3.18, 13.35], [7.65, 3.04, 3.37], [8.69, 6.06, 14.34], [13.22, 2.53, 5.53], [3.77, 13.37, 10.33], [14.35, 10.76, 12.53], [1.41, 11.74, 2.59], [6.4, 7.5, 12.72], [3.46, 9.48, 8.06], [13.4, 9.94, 3.53], [8.6, 9.96, 14.55]], "Te": [[5.39, 9.75, 9.85], [5.87, 6.75, 2.34], [9.55, 4.84, 3.23], [1.23, 2.01, 11.12], [3.8, 0.89, 8.07], [6.8, 14.16, 13.75], [1.75, 14.59, 9.2], [0.27, 1.54, 6.17], [12.8, 1.34, 10.26], [14.55, 8.31, 11.58], [4.88, 0.14, 11.74], [0.63, 13.17, 4.68], [11.69, 9.83, 8.51], [12.88, 7.0, 13.45], [13.38, 15.01, 8.03], [13.78, 14.59, 2.92], [10.4, 9.83, 12.52], [12.07, 7.39, 1.18], [1.13, 9.79, 9.44], [14.9, 8.0, 7.78], [10.24, 1.1, 12.33], [6.39, 7.84, 4.9], [8.04, 8.45, 8.24], [13.71, 2.19, 14.62], [6.06, 5.5, 14.44], [9.9, 3.95, 15.22], [7.64, 3.3, 10.96], [0.38, 2.97, 1.91], [3.83, 11.64, 6.63], [8.56, 12.41, 0.38], [3.3, 5.84, 2.49], [11.22, 3.34, 8.98], [11.98, 1.21, 1.43], [8.53, 11.63, 11.34], [11.35, 13.98, 13.55], [2.76, 7.79, 13.15], [14.61, 5.67, 4.58], [4.75, 14.89, 4.43], [6.44, 11.36, 1.92], [6.04, 2.46, 1.39], [3.47, 7.14, 6.72], [9.02, 7.96, 0.92], [2.9, 2.1, 15.17], [14.83, 10.34, 1.38], [14.73, 6.42, 0.32], [0.29, 4.18, 12.54], [7.66, 15.05, 6.03], [10.01, 13.24, 9.73], [5.05, 3.91, 11.82], [1.75, 8.06, 1.54], [1.28, 9.08, 5.56], [5.61, 12.69, 8.5], [2.29, 13.62, 1.02], [8.11, 1.3, 14.4], [4.43, 7.25, 10.93], [7.5, 11.83, 4.41], [9.49, 9.89, 4.42], [2.22, 0.04, 3.2], [2.0, 0.34, 13.3], [11.38, 0.82, 6.36], [12.35, 11.06, 14.27], [11.78, 13.57, 4.51], [2.63, 5.07, 13.88], [9.49, 4.84, 6.01], [6.88, 5.98, 8.7], [13.14, 4.73, 6.97], [12.29, 7.59, 4.03], [5.7, 3.49, 5.14], [5.96, 15.0, 1.97], [1.23, 11.76, 13.67], [1.46, 3.47, 4.53], [7.32, 0.62, 10.18], [6.78, 2.04, 7.43], [6.18, 9.9, 13.69], [12.19, 4.81, 11.35], [8.81, 6.83, 11.85], [13.82, 14.37, 12.33], [9.14, 0.98, 4.02], [13.93, 12.35, 10.49], [3.19, 9.91, 3.36], [3.9, 3.48, 9.08], [3.09, 11.16, 11.66], [11.24, 11.27, 2.73], [10.03, 11.74, 7.38], [12.99, 3.55, 3.03], [10.57, 7.46, 7.31], [14.29, 10.98, 5.75], [1.44, 5.86, 8.15]]}}, "density": {"method": "The volume that VASP's r²SCAN+rVV10 gave after the learned potential's quench.", "known_error": "It was about 4% under the measured density in 32 chalcogenide glasses and films.", "g_per_cm3": 5.62}, "thermal_conductivity": {"method": "Calculated by the harmonic theory of Allen and Feldman, in r²SCAN+rVV10 without spin, by our plane-wave PAW DFT code. That relaxed the cell's atoms again at its volume, to 0.003 eV/Å, and found its force constants by perturbation theory, at 420 eV and Γ. They were interpolated to 4×4×4 wavevectors. The long-ranged forces of the Born charges are left out in this cell, where the filled and empty levels at that k-point, which may be a defect's, lie within 0.5 eV, and the levels there are smeared by 0.05 eV. A mode's diffusivity sums its couplings to the others by the heat flux, and we gave that sum's delta function a Gaussian's standard deviation of 0.27 meV, which is four spacings of the lower half of the modes. The modes have Bose–Einstein statistics, and the structure is frozen at every temperature. Anharmonicity, the long free paths of sound waves, any electrons' heat and a film's interfaces are left out.", "known_error": "It usually reads low, and it failed its check on changes. For about 35 chalcogenide glasses and films at room temperature, it gave a median of about 0.75 of the measured value, and 0.6 to 1.15 for eight in ten. Most bulk selenides read about 0.7, as did Ge₂Sb₂Te₅, the best-measured film, while one laboratory's films and two Te-rich glasses mostly read high. It followed the changes among bulk Ge–Ga–Se glasses, but among like tellurides it did worse than assuming none. Other temperatures are unchecked, and many such glasses soften or crystallise below 600 K.", "at_300_k_w_per_m_k": 0.123, "along_x_y_and_z_at_300_k_w_per_m_k": [0.118, 0.124, 0.128], "by_temperature_w_per_m_k": {"100 K": 0.117, "150 K": 0.121, "200 K": 0.122, "250 K": 0.123, "300 K": 0.123, "400 K": 0.124, "500 K": 0.124, "600 K": 0.124}}, "run_times": ["r²SCAN+rVV10 relaxation, perturbation theory and Allen–Feldman sums in our DFT code (100 atoms): 5,470 s on 16 vCPUs (AMD EPYC)."]}